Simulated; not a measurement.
{"formula": "TaCoNiGa", "space_group": "F-43m", "property": "magnetocrystalline anisotropy and orbital moments", "method": {"name": "r²SCAN with spin–orbit coupling, in the projected form, by second variation, summed by tetrahedra", "program": "dft", "known_error": "On 20 ferromagnetic metals in our tests, given their measured structures and orders, it had the measured easy direction for 16 and the anisotropy constant within a factor of two for 10, but another order can reverse its sign. r²SCAN has no unique form for spins that can tilt. On 60 random magnets with small cells, in the DFT code but with smearing, older PAW data and coarser k-meshes, the spin–orbit part in its multicollinear form, which we trust less, differed from the projected form's by a median of 21%, and had the other sign for 6. In the projected form, second variation came within 10% of self-consistent runs for 56 of the 58 of those that had both."}, "notes": ["In the calculated order, spins are opposed in half of the Co–Co pairs at 4.20 Å and in all at 5.93 Å. The real crystal's pattern can be another.", "With so heavy an element, second variation can be a third off a self-consistent result.", "The anisotropy is for 0 K, and includes the dipolar energy. We haven't tested the orbital moments against measurements.", "The remaining notes are on the crystal's structure and ground state.", "r²SCAN puts the magnetic metals Cr, Fe and Co too low in energy beside many of their compounds, so one that has been made can seem unstable, most of all where that element is among its competing phases.", "r²SCAN can give a metal moments that are too large, or that the real one lacks, and can choose the wrong order."], "caution": "The crystal's structure or ground state is in some doubt; see the notes after the results.", "structure": {"cell": {"a": 5.933}, "sites": [["Ta", "4a", 0, 0, 0], ["Co", "4c", 0.25, 0.25, 0.25], ["Ni", "4d", 0.75, 0.75, 0.75], ["Ga", "4b", 0.5, 0.5, 0.5]], "relaxed_in": "r²SCAN", "starting_structure": "a calculated one from the Open Quantum Materials Database"}, "values": {"anisotropy_constant_MJ_per_m3": 1.26, "anisotropy_energy_meV_per_magnetic_atom": 0.41, "easy_axis": "[1 −1 1]", "direction_is_clear_of_the_k_point_error": true, "orbital_moments_μB": {"spins along [1 −1 1]": {"Co": 0.068, "Ni": 0.022}, "spins along [110]": {"Co": 0.075, "Ni": 0.011}}}, "ground_state": {"method": "r²SCAN", "program": "dft", "energy_above_hull_meV_per_atom": 69, "magnetic_order": "antiferromagnetic"}, "notes_on_the_results": {"notes": ["Spin–orbit coupling is added to the collinear state by second variation. In r²SCAN the spin moments within atomic spheres are Co ±1.37, Ni ±0.14 μB.", "The easy axis is [1 −1 1]. Spins at right angles to it, along [110], cost 0.41 meV per magnetic atom more, so K = 1.26 MJ/m³, to within about 0.29 from the k-points and how they are summed. The order has less symmetry than the crystal, and this is for the domain whose spins are reversed by the shortest step along [101] and kept by that along [011].", "In meV per magnetic atom, the energy along [110] less that along [1 −1 1] is made of +0.236 from spin–orbit coupling in second variation with smearing, +0.186 from removing the smearing and −0.010 from the dipolar fields between the atoms (without a sample's shape). Half the change in each element's spin–orbit energy is Ta +0.414, Co −0.214, Ni +0.031, Ga +0.013. That splits what two elements cause together equally between them, and would add up to the first part if second order were exact. The shares leave out what removing the smearing adds, so they are at best a rough guide to which element causes the anisotropy.", "Orbital moments are means over a site's atoms, projected on orthogonalised (Löwdin) atomic orbitals, in second variation, and positive where parallel to the atom's spin.", "The dipolar part is summed over the spin density of the run without spin–orbit coupling. It leaves out each atom's field on itself, taking an atom to be all the points that lie nearest to it.", "In its projected form, r²SCAN sees the spin density only along the direction that is being tested, so a tilt of the spins away from that direction has no exchange field.", "The finest k-mesh has 10,584 points. The directions' energies are summed on it by tetrahedra, which have no smearing but converge more slowly with the k-mesh. The density, the spin and orbital moments and the elements' shares have a Gaussian smearing of 0.1 eV. The PAW data and the cutoff, of 561 eV, are the defaults of the DFT code.", "The remaining notes are on the crystal's structure and ground state.", "In its magnetic order, a distortion strains the crystal by up to 0.5% and shifts atoms by up to 0.03 Å, which is averaged out in the structure that is given."]}, "run_times": {"this_property": ["r²SCAN single point (8 atoms, 392 k-points, spin-polarised): 41 s on 4 vCPUs (Intel Xeon).", "NumPy and SciPy, dipolar sum over the spin density: 5 s on 4 vCPUs (Intel Xeon).", "r²SCAN single point with force-theorem magnetic anisotropy, continued from the converged state, 3 runs (8 atoms, 392 k-points, spin-polarised): from 3.0 min to 25 min (10,584-point k-mesh for the non-self-consistent bands) on 4 vCPUs (Intel Xeon), summing to 39 min.", "Together these used 2.7 vCPU-hours."]}}